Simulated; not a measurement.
{"formula": "Ag2CdGeTe4", "space_group": "I-42m", "property": "second-order optical susceptibility", "method": {"name": "r²SCAN perturbation theory to third order, for the electrons at low frequency with the ions held, on the structure from r²SCAN+rVV10", "program": "The DFT code, with our own scripts for the figures over directions", "known_error": "The error of these figures isn't known, since our tests against measurement counted no such run."}, "notes": ["The response has local fields but no excitons, and keeps r²SCAN's own gap, which is about 0.1 eV on its k-mesh, though a mesh can miss the band edges.", "A direction in square brackets is a lattice vector's.", "The remaining notes are on the crystal's structure and ground state.", "r²SCAN+rVV10 puts Cu's and Ag's filled d levels too high, so such a compound's gap is typically 0.6 to 1.1 eV too narrow, and can close."], "caution": "Some of these results are doubtful; see the notes after them.", "values": {"powder_d_pm_per_V": null, "largest_d_with_pump_and_harmonic_polarised_alike_pm_per_V": null}, "structure": {"cell": {"a": 6.323, "c": 12.663}, "sites": [["Ag", "4d", 0, 0.5, 0.25], ["Cd", "2a", 0, 0, 0], ["Ge", "2b", 0, 0, 0.5], ["Te", "8i", 0.2335, 0.2335, 0.3756]], "relaxed_in": "r²SCAN+rVV10", "starting_structure": "a calculated one from the Open Quantum Materials Database"}, "ground_state": {"method": "r²SCAN+rVV10", "program": "dft", "energy_above_hull_meV_per_atom": 12, "magnetic_order": "none"}, "notes_on_the_results": {"notes": ["This run failed a check, so its figures are only in these notes, as calculated, and aren't given as values. In r²SCAN+rVV10 the gap is only 0.10 eV, under our limit of 0.3 eV, below which a response of third order may be far off. In r²SCAN+rVV10 the least direct gap is only 0.10 eV, under our limit of 0.7 eV, below which a response of third order depends strongly on the gap, and may not be converged.", "d = χ⁽²⁾/2 in pm/V, with x, y and z along a, b and c: d₁₄ = −1036, and symmetry gives the rest.", "Kurtz and Perry's root mean square over orientations, as for a powder, is 876 pm/V. With the pump and its harmonic polarised alike, d reaches 1196 pm/V, along [221].", "The electrons' refractive index at low frequency is 3.680 for light polarised across c and 3.668 along it. Miller's ratio, the powder's d over the cube of the mean susceptibility of 12.5, is 0.447 pm/V. The run bounds its own numerical error at 0.05 pm/V in an entry of d.", "Spin–orbit coupling, which this response leaves out, closes the crystal's calculated gap, and if it closes the real one these values don't hold."]}, "run_times": {"this_property": ["r²SCAN DFPT Raman tensors and χ⁽²⁾ with their ground state (8 atoms, 4×4×4 k-mesh, 8×8×8 k-mesh for the density and further k-points of its own for the field's response): 42 min on 16 vCPUs (AMD EPYC)."]}}